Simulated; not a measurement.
{"material": "amorphous Si₈₃Zr₁₇ oxynitride with 76% N", "family": "silicate glasses and oxynitrides", "design": {"base": "Si", "second": "Zr", "second_percent": 17, "third": null, "third_percent": 0, "fourth": null, "fourth_percent": 0, "nitrogen": 76}, "nominal_atomic_percent": {"N": 44.97, "O": 14.2, "Si": 33.89, "Zr": 6.94}, "method": "One cell of this glass, which learned potentials quenched from the melt and DFT then relaxed. One cell's values scatter about the glass's. Springs kept the hot anions from pairing. So fast a quench leaves more disorder than a real glass has, and the composition may really crystallise or unmix. VASP then calculated the cells in r²SCAN+rVV10 at one k-point, without spin. A cell counts as relaxed if no force is over 0.15 eV/Å. A learned potential proposes how the ions follow a strain or a field, and directions in which it slides are pinned. That can leave one cell's modulus a fifth too high. The moduli are Voigt's averages, an upper bound. Neighbours are counted within 1.32 times the cation's usual distance to its three nearest anions, and their means are over the cations. The mean bond length averages each kind of bond's median. The formation energy is from the elements' crystals and molecules, whose runs had their own cutoff and k-meshes, with no correction. The electrons' responses are plain r²SCAN's. The spectrum is of independent electrons on a finer mesh, with the empty bands raised by HSE06's shift. Tauc's line is fitted where α is 30,000 to 200,000 per cm, and no gap is given where it ends well below the cells' lowest transitions. The index is at 633 nm, from ε∞ in a finite field, with that spectrum's dispersion.", "check_against_measurements": {"summary": "Against measurements on dense films and bulk glasses of oxides and oxynitrides, this method's mean error, and its root-mean-square error in a change, were: density 1% low and 5% (45 cases); Young's modulus 18% low and 21% (29 cases); index 1% high and 3% (34 cases); dielectric constant κ 3% low and 37% (76 cases); Tauc gap 13% low and 23% (31 cases, and 1 with no value). Over amorphous materials of all sorts, they were 1% high and 2% for 50 bond lengths, and 1% high and 13% for 53 coordination numbers. No formation energy or thermal conductivity was compared.", "properties": {"density": {"bar": "met", "least_change_taken_as_resolved": "12%"}, "Young's modulus": {"bar": "missed, with an error in a change of 21% (23% among films), against a bar of 11% and 64% for predicting no change", "least_change_taken_as_resolved": "26%"}, "refractive index": {"bar": "missed, with an error in a change of 4.1% among films, against a bar of 3.5% and 19% for predicting no change", "least_change_taken_as_resolved": "7%"}, "dielectric constant κ": {"bar": "missed, with an error in a change of 37% (45% among films), against a bar of 15% and 90% for predicting no change", "least_change_taken_as_resolved": "45%"}, "Tauc gap": {"bar": "missed, with an error in a change of 23%, against a bar of 9% and 39% for predicting no change", "least_change_taken_as_resolved": "26%"}, "mean bond length": {"bar": "missed, with an error in a change of 2.7% among films, against a bar of 2% and 22% for predicting no change", "least_change_taken_as_resolved": "4%"}, "mean coordination number": {"bar": "missed, with an error in a change of 13% (15% among films), against a bar of 10% and 69% for predicting no change", "least_change_taken_as_resolved": "17%"}}}, "atoms_in_the_cell": {"N": 44, "O": 14, "Si": 33, "Zr": 7}, "density_g_per_cm3": 3.411, "youngs_modulus_gpa": 194.185, "mean_coordination": 4.25, "mean_bond_length_angstrom": 1.814, "formation_energy_ev_per_atom": -1.597, "static_dielectric_constant": 10.138, "refractive_index": 2.064, "tauc_gap_ev": 4.028, "bulk_modulus_gpa": 141.311, "shear_modulus_gpa": 76.392, "electronic_dielectric_constant": 4.106, "hse06_gap_between_levels_at_gamma_ev": 3.94, "failures": [], "structure_from_the_learned_potential": {"cubic_cell_side_angstrom": 10.559, "positions_angstrom": {"N": [[5.219, 3.29, 3.634], [7.547, 2.347, 4.494], [6.514, 9.772, 2.517], [7.405, 2.378, 7.84], [8.823, 4.879, 8.399], [9.721, 7.597, 9.321], [8.256, 0.628, 10.008], [8.454, 4.117, 2.65], [2.249, 2.484, 7.723], [8.496, 4.185, 5.594], [9.283, 5.28, 0.45], [2.4, 2.472, 4.59], [1.422, 7.998, 7.749], [6.234, 9.21, 10.492], [10.348, 10.134, 8.419], [1.371, 9.124, 10.44], [5.629, 1.296, 0.827], [3.151, 0.933, 10.034], [9.994, 2.462, 8.952], [6.026, 4.871, 1.253], [9.109, 9.192, 1.156], [3.679, 5.844, 3.154], [0.306, 3.181, 6.452], [10.113, 6.199, 6.106], [4.235, 0.634, 3.689], [7.699, 3.197, 10.513], [6.436, 5.475, 4.122], [1.135, 4.371, 9.409], [7.189, 6.795, 9.552], [8.074, 1.276, 2.081], [7.369, 9.831, 7.732], [1.676, 5.034, 1.098], [3.879, 9.627, 1.269], [2.23, 7.248, 5.498], [3.826, 3.334, 10.141], [10.085, 2.363, 4.005], [1.584, 10.412, 2.686], [9.175, 1.04, 6.382], [10.135, 8.87, 5.837], [7.177, 6.148, 6.718], [3.134, 2.418, 2.047], [5.848, 4.5, 8.747], [7.109, 8.343, 5.254], [3.899, 5.855, 10.324]], "O": [[9.174, 7.313, 3.748], [3.683, 8.859, 9.216], [1.455, 7.298, 2.494], [8.804, 9.923, 3.802], [0.16, 2.858, 1.179], [0.98, 4.997, 3.574], [6.504, 0.457, 5.818], [3.657, 8.604, 3.693], [4.762, 9.324, 6.607], [5.062, 6.993, 8.119], [5.738, 3.695, 6.18], [1.224, 0.543, 6.148], [4.831, 1.975, 8.008], [4.748, 6.971, 5.454]], "Si": [[0.755, 3.273, 8.127], [8.433, 3.264, 8.931], [8.194, 10.031, 2.268], [8.876, 6.186, 9.597], [5.898, 3.15, 7.675], [7.353, 1.625, 0.522], [9.428, 2.628, 5.583], [5.552, 10.095, 1.163], [9.695, 0.87, 9.27], [2.599, 4.773, 10.283], [3.479, 7.144, 4.353], [1.675, 2.153, 6.068], [0.667, 7.496, 6.257], [6.718, 3.825, 4.85], [10.385, 10.398, 6.608], [2.002, 5.771, 2.568], [6.396, 6.742, 5.287], [7.641, 0.834, 7.059], [5.227, 4.918, 2.958], [3.971, 1.931, 0.693], [0.242, 4.318, 0.45], [8.806, 8.561, 4.736], [6.357, 9.431, 6.411], [2.932, 9.809, 10.355], [8.618, 2.517, 3.156], [7.837, 4.462, 1.141], [6.42, 6.043, 8.202], [5.093, 4.615, 10.311], [8.781, 5.42, 6.756], [3.783, 2.313, 3.636], [3.44, 2.095, 8.813], [3.256, 9.981, 2.929], [0.507, 8.592, 9.031]], "Zr": [[9.68, 5.372, 4.055], [6.242, 0.885, 3.744], [1.157, 1.958, 2.78], [3.46, 7.945, 7.157], [0.499, 8.892, 1.774], [5.092, 7.636, 10.11], [8.092, 9.017, 9.652]]}}, "structure_relaxed_by_dft": {"cubic_cell_side_angstrom": 10.54, "positions_angstrom": {"N": [[5.219, 3.269, 3.615], [7.541, 2.342, 4.476], [6.501, 9.766, 2.537], [7.397, 2.382, 7.816], [8.813, 4.875, 8.381], [9.698, 7.59, 9.307], [8.244, 0.634, 9.969], [8.453, 4.114, 2.642], [2.254, 2.497, 7.705], [8.475, 4.173, 5.586], [9.264, 5.284, 0.45], [2.386, 2.488, 4.577], [1.417, 7.967, 7.739], [6.231, 9.175, 10.503], [10.352, 10.118, 8.4], [1.358, 9.103, 10.436], [5.616, 1.291, 0.823], [3.126, 0.93, 10.012], [9.987, 2.463, 8.939], [6.022, 4.861, 1.26], [9.081, 9.19, 1.147], [3.675, 5.822, 3.153], [0.3, 3.172, 6.444], [10.095, 6.181, 6.08], [4.216, 0.633, 3.678], [7.686, 3.198, 10.492], [6.429, 5.462, 4.118], [1.138, 4.384, 9.384], [7.167, 6.77, 9.532], [8.07, 1.276, 2.063], [7.343, 9.807, 7.716], [1.671, 5.026, 1.101], [3.865, 9.608, 1.269], [2.221, 7.219, 5.495], [3.819, 3.323, 10.116], [10.075, 2.351, 3.999], [1.564, 10.386, 2.681], [9.154, 1.028, 6.376], [10.121, 8.853, 5.829], [7.161, 6.143, 6.701], [3.116, 2.419, 2.038], [5.834, 4.483, 8.728], [7.098, 8.334, 5.229], [3.901, 5.836, 10.321]], "O": [[9.178, 7.31, 3.723], [3.668, 8.84, 9.2], [1.463, 7.274, 2.513], [8.813, 9.915, 3.79], [0.149, 2.857, 1.16], [0.978, 4.965, 3.579], [6.49, 0.467, 5.799], [3.651, 8.586, 3.689], [4.743, 9.315, 6.59], [5.035, 6.962, 8.102], [5.721, 3.687, 6.162], [1.235, 0.545, 6.143], [4.831, 1.956, 7.994], [4.736, 6.956, 5.446]], "Si": [[0.754, 3.276, 8.11], [8.425, 3.261, 8.913], [8.177, 10.026, 2.269], [8.852, 6.18, 9.577], [5.888, 3.143, 7.658], [7.342, 1.624, 0.507], [9.408, 2.614, 5.576], [5.539, 10.074, 1.177], [9.694, 0.87, 9.246], [2.597, 4.762, 10.269], [3.463, 7.126, 4.345], [1.679, 2.16, 6.056], [0.667, 7.479, 6.249], [6.73, 3.822, 4.852], [10.374, 10.378, 6.601], [2.007, 5.74, 2.575], [6.384, 6.735, 5.274], [7.62, 0.833, 7.056], [5.226, 4.901, 2.952], [3.957, 1.92, 0.692], [0.235, 4.328, 0.44], [8.798, 8.556, 4.727], [6.337, 9.421, 6.391], [2.913, 9.79, 10.342], [8.613, 2.514, 3.143], [7.823, 4.46, 1.14], [6.401, 6.023, 8.184], [5.096, 4.598, 10.298], [8.761, 5.412, 6.741], [3.764, 2.312, 3.628], [3.437, 2.085, 8.793], [3.239, 9.96, 2.928], [0.51, 8.576, 9.019]], "Zr": [[9.663, 5.372, 4.045], [6.219, 0.913, 3.733], [1.142, 1.959, 2.755], [3.457, 7.919, 7.143], [0.482, 8.858, 1.783], [5.069, 7.625, 10.097], [8.075, 9.009, 9.648]]}}, "run_times": ["melt and quench on the learned potential PET-MAD-S 1.6 (with VASP's single points, to correct its pressure), 6 runs (98 atoms): 4,799 to 6,306 s each on 4 vCPUs (AMD EPYC).", "r²SCAN+rVV10 relaxation in VASP, 6 runs (98 atoms): 204 to 442 s each on 16 vCPUs (AMD EPYC, Intel Xeon).", "r²SCAN response to a field in VASP, 4 runs (98 atoms): 706 to 1,336 s each on 16 vCPUs (AMD EPYC, Intel Xeon).", "r²SCAN+rVV10 force constants in VASP, 4 runs (98 atoms): 330 to 584 s each on 16 vCPUs (AMD EPYC).", "r²SCAN+rVV10 elastic constants in VASP, 6 runs (98 atoms): 629 to 1,183 s each on 16 vCPUs (AMD EPYC).", "HSE06 levels in VASP, 4 runs (98 atoms): 86 to 230 s each on 16 vCPUs (AMD EPYC).", "r²SCAN optical spectrum in VASP, 4 runs (98 atoms): 420 to 668 s each on 16 vCPUs (AMD EPYC, Intel Xeon)."]}